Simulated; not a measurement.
{"reaction": "AlBr3(NH2Me) → AlBr3 + MeNH2", "what": "Loss of NH2Me from tribromo(methylamine)aluminium as a neutral molecule, in the gas", "ligands": {"NH2Me": "methylamine"}, "about": "Each species is calculated as one uncharged molecule in vacuum, in its lowest form found, whatever its form in a real solid, liquid or vapour. Molecules are chosen to fill series, and some have never been made.", "series": ["Loss of NH2Me from MBr3(NH2Me) as a neutral molecule, in the gas", "Loss of L from AlBr3L as a neutral molecule, in the gas", "Loss of NH2Me from Al(NH2Me)Z3 as a neutral molecule, in the gas"], "method": {"program": "The DFT code, in Gaussian basis sets, with all electrons and scalar relativity (X2C).", "structures": "Shapes, conformers and spins were searched with the learned potential OrbMol-v2. The lowest few of each spin were then relaxed in PBE0-D3(BJ), which also gave the harmonic vibrations. That used x2c-TZVPPall on C and H, and the energies' basis on other atoms.", "energies": "Single points on those structures, each with a search for lower electronic states, in x2c-TZVPPall (quadruple zeta from K on) with added diffuse functions, and with no counterpoise correction. Open shells are unrestricted, and so is a singlet where that lowers it. Each species has the spin that is lowest in ωB97M-V, which is the main method. ωB97M(2) is a double hybrid.", "CCSD(T)": "On restricted Hartree–Fock orbitals, in x2c-TZVPPall, plus MP2's change on going to x2c-QZVPPall with added diffuse functions. Hf to Hg instead have cc-pwCVTZ-PP and cc-pwCVQZ-PP, with core potentials. The valence is correlated, with any shells just under it, and the rest is frozen. It isn't extrapolated to a complete basis.", "thermal_terms": "An ideal gas at 1 bar, of rigid rotors with PBE0-D3(BJ)'s unscaled harmonic vibrations. The entropy of modes under about 100 cm⁻¹ is damped by Grimme's formula. Only one conformer counts, so entropies and free energies of floppy molecules are rough. All the methods share these terms, and the spin–orbit shift.", "charges_and_bond_orders": "Intrinsic charges and spin populations come from the DFT code's own form of intrinsic atomic orbitals, and bond orders are Wiberg–Mayer indices in similar orbitals.", "spin_orbit_coupling": "Only degenerate radicals' first-order lowering is counted, from their PBE0 orbitals, or for a free atom from the DFT code's built-in PBE atom."}, "check_against_measurements": "On 25 measured binding enthalpies of neutral ligands (mostly CO on transition metals, and amines and ethers on group 13), ωB97M-V is off by a mean of 13 kJ/mol (12%), and misses the marks that were set beforehand. Its changes between like molecules are 52% off, and 23 of the 27 clear ones have the right sign. The other methods' mean errors are PBE0-D3(BJ) 14% (a miss), r²SCAN-D4 17% (a miss), ωB97M(2) 27% (a miss), CCSD(T) 9.9% on 18. CCSD(T)'s leaves out 2 cases with a free Cu atom or opposed spins, withheld by a rule made after this check showed that such values can be far off.", "check_of_the_search": "Of 139 random reactions that were searched again, with 2.5 times the effort and other random starts, 0 of 263 species and 2 of 32 saddles came out over 4 kJ/mol lower. The largest fall in a barrier was 41 kJ/mol (13%). The reaction enthalpies moved by a mean of 0.1 kJ/mol (0.04%). That leaves out 1 whose repeat hadn't ended.", "products_less_reactants": {"enthalpy_at_298_K_kJ_per_mol": {"ωB97M-V": 169.4, "PBE0-D3(BJ)": 170.5, "r²SCAN-D4": 168.6, "ωB97M(2)": 170.6, "CCSD(T)": 171.4}, "agreement": "The 5 values agree on its sign. They span 3 kJ/mol, or 2% of ωB97M-V's.", "its_parts_kJ_per_mol": {"ωB97M-V electronic energy": 179.4, "spin–orbit shift": 0.0, "PBE0-D3(BJ) zero-point energy": -11.2, "heating to 298 K": 1.2}, "PBE0-D3(BJ)_entropy_at_298_K_J_per_mol_K": 157, "ωB97M-V_Gibbs_energy_at_1_bar_kJ_per_mol": {"298 K": 123, "500 K": 89, "700 K": 56}, "D3(BJ)_dispersion's_part_of_PBE0's_value_kJ_per_mol": 15.6}, "the_broken_bond_in_PBE0-D3(BJ)": {"ligand": "NH2Me", "distances_Å": {"Al–N": 1.991}, "bond_order": 0.42, "relaxed_force_constant_N_per_m": 151, "ligand's_intrinsic_charge_e": 0.27, "ligand's_Bader_charge_e": 0.03, "electronic_energy_to_part_the_unrelaxed_fragments_kJ_per_mol": 212, "their_relaxation_afterwards_kJ_per_mol": {"the rest": -29, "the ligand": -2}}, "ceilings_on_the_rate": {"method": "A rough ceiling, as no path was searched: the equilibrium constant, times the rate at which the two products would rejoin if every collision of hard spheres 5 Å across did so, and at most kT/h. A barrier to rejoining, a change of spin or the need to line up makes the real rate lower, perhaps by powers of ten. It's the forward rate alone, in the high-pressure limit, so a small molecule at a reactor's pressure can be far slower, and a surface far faster. The rates aren't checked against measurements, and an error of 10 kJ/mol changes one 8-fold at 300 °C. The methods share their entropies, whose error can be tenfold too, and isn't in the spread.", "200 °C": {"log10_of_the_rate_per_s": {"ωB97M-V": -0.5, "PBE0-D3(BJ)": -0.6, "r²SCAN-D4": -0.4, "ωB97M(2)": -0.6, "CCSD(T)": -0.7}, "spread_across_methods_in_powers_of_ten": 0.3, "in_ωB97M-V": {"set_by": "the products' parting", "ΔH_kJ_per_mol": 168, "log10_of_the_prefactor_of_exp(−ΔH/RT)_per_s": 18.0}}, "300 °C": {"log10_of_the_rate_per_s": {"ωB97M-V": 2.8, "PBE0-D3(BJ)": 2.7, "r²SCAN-D4": 2.9, "ωB97M(2)": 2.7, "CCSD(T)": 2.6}, "spread_across_methods_in_powers_of_ten": 0.3, "in_ωB97M-V": {"set_by": "the products' parting", "ΔH_kJ_per_mol": 167, "log10_of_the_prefactor_of_exp(−ΔH/RT)_per_s": 18.0}}, "400 °C": {"log10_of_the_rate_per_s": {"ωB97M-V": 5.1, "PBE0-D3(BJ)": 5.0, "r²SCAN-D4": 5.1, "ωB97M(2)": 5.0, "CCSD(T)": 4.9}, "spread_across_methods_in_powers_of_ten": 0.2, "in_ωB97M-V": {"set_by": "the products' parting", "ΔH_kJ_per_mol": 165, "log10_of_the_prefactor_of_exp(−ΔH/RT)_per_s": 17.9}}}, "species": [{"species": "AlBr3(NH2Me)", "name": "tribromo(methylamine)aluminium", "formula": "CH5AlBr3N", "spin": "singlet", "starts_relaxed": {"by the learned potential": 32, "by DFT, until clearly higher": 1}, "in_PBE0-D3(BJ)": {"bonds_to_the_centre": [{"ligand": "Br", "count": 3, "distances_Å": {"Al–Br": 2.273}, "bond_order": 0.9, "relaxed_force_constant_N_per_m": 187, "ligand's_intrinsic_charge_e": -0.36}, {"ligand": "NH2Me", "count": 1, "distances_Å": {"Al–N": 1.991}, "bond_order": 0.42, "relaxed_force_constant_N_per_m": 151, "ligand's_intrinsic_charge_e": 0.27}], "angles_degrees": {"Br–Al–Br": [116, 117], "Br–Al–N": [100, 102]}, "centre's_charge_e": {"intrinsic": 0.8, "Bader": 2.38}, "dipole_moment_D": 6.2, "highest_filled_level_eV": -7.85, "orbital_gap_eV": 6.89, "zero_point_energy_kJ_per_mol": 189.3, "entropy_at_298_K_J_per_mol_K": 429, "strongest_harmonic_infrared_bands_[cm⁻¹,km/mol]": [[442, 91], [454, 110], [670, 76], [1065, 119], [1270, 58]], "atoms_Å": "Al 0.000 0.000 0.000; Br -2.005 -0.881 0.607; Br 1.815 -0.800 1.115; Br 0.300 0.411 -2.215; C -1.186 2.698 0.266; N -0.093 1.837 0.762; H -1.159 3.680 0.736; H -1.084 2.801 -0.812; H -2.135 2.211 0.481; H -0.158 1.732 1.771; H 0.807 2.274 0.584"}}, {"species": "AlBr3", "name": "aluminium tribromide", "formula": "AlBr3", "spin": "singlet", "starts_relaxed": {"by the learned potential": 16, "by DFT, until clearly higher": 3}, "in_PBE0-D3(BJ)": {"bonds_to_the_centre": [{"ligand": "Br", "count": 3, "distances_Å": {"Al–Br": 2.225}, "bond_order": 1.03, "relaxed_force_constant_N_per_m": 229, "ligand's_intrinsic_charge_e": -0.27}], "angles_degrees": {"Br–Al–Br": [120]}, "centre's_charge_e": {"intrinsic": 0.82, "Bader": 2.31}, "dipole_moment_D": 0.0, "highest_filled_level_eV": -8.61, "orbital_gap_eV": 6.89, "zero_point_energy_kJ_per_mol": 9.5, "entropy_at_298_K_J_per_mol_K": 345, "strongest_harmonic_infrared_bands_[cm⁻¹,km/mol]": [[170, 15], [507, 283]], "atoms_Å": "Al 0.000 0.000 0.000; Br 0.593 -1.362 -1.656; Br -0.031 2.201 -0.326; Br -0.561 -0.838 1.983"}}, {"species": "MeNH2", "name": "methylamine", "formula": "CH5N", "smiles": "CN", "spin": "singlet"}], "run_times": ["search over shapes, conformers and spins, with the learned potential OrbMol-v2, 3 runs (4 to 11 atoms): 12 to 59 s each on 4 vCPUs (AMD EPYC, Intel Xeon).", "PBE0-D3(BJ) relaxations and vibrations, in the DFT code (11 atoms): 185 s on 8 vCPUs (AMD EPYC).", "single points in four functionals, with PBE0's charges and bond orders, in the DFT code (11 atoms): 94 s on 8 vCPUs (AMD EPYC).", "PBE0-D3(BJ) relaxations and vibrations, in the DFT code, 2 runs (4 to 7 atoms): 18 to 179 s each on 4 vCPUs (AMD EPYC).", "single points in four functionals, with PBE0's charges and bond orders, in the DFT code, 2 runs (4 to 7 atoms): 11 to 35 s each on 4 vCPUs (AMD EPYC).", "CCSD(T) in a triple-zeta basis, and MP2 in a quadruple-zeta one, in the DFT code (11 atoms): 134 s on 16 vCPUs (AMD EPYC).", "CCSD(T) in a triple-zeta basis, and MP2 in a quadruple-zeta one, in the DFT code (4 atoms): 26 s on 8 vCPUs (AMD EPYC).", "CCSD(T) in a triple-zeta basis, and MP2 in a quadruple-zeta one, in the DFT code (7 atoms): 5 s on 4 vCPUs (AMD EPYC).", "PBE0-D3(BJ) single points of the two unrelaxed fragments, in the DFT code (4 atoms): 16 s on 4 vCPUs (AMD EPYC)."]}